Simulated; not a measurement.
{"formula": "Hf2VB2", "space_group": "P4/mbm", "property": "altermagnetism and spin splitting", "method": {"name": "r²SCAN", "program": "dft", "known_error": "Its classing of a given order agreed with a second analysis for all 137 antiferromagnets in our tests, so it is as sure as the calculated order and structure."}, "notes": ["In the calculated order, spins are opposed in all of the V–V pairs at 3.42 Å and in none at 4.40 Å. The real crystal's pattern can be another.", "The values leave out spin–orbit coupling.", "The remaining notes are on the crystal's structure and ground state.", "r²SCAN can give a metal moments that are too large, or that the real one lacks, and can choose the wrong order."], "caution": "The crystal's structure or ground state is in some doubt; see the notes after the results.", "values": {"is_altermagnet": false, "largest_spin_moment_within_a_sphere_μB": 1.88, "best_other_order_less_best_altermagnet_meV_per_magnetic_atom": -83}, "structure": {"cell": {"a": 6.222, "c": 3.417}, "sites": [["Hf", "4g", 0.1808, 0.6808, 0], ["V", "2b", 0, 0, 0.5], ["B", "4h", 0.3954, 0.8954, 0.5]], "relaxed_in": "r²SCAN", "starting_structure": "a calculated one from the Alexandria database"}, "ground_state": {"method": "r²SCAN", "program": "dft", "energy_above_hull_meV_per_atom": 15, "magnetic_order": "antiferromagnetic"}, "notes_on_the_results": {"notes": ["It isn't an altermagnet, since a translation takes one spin's atoms to the other's, which makes the two spins' bands the same at every k-point. Of the orders that were searched, the best altermagnet lies 83 meV per V higher. That compares the best order of each sort on the structure and k-points of the search's rougher runs, and so leaves out what each gains by relaxing.", "The remaining notes are on the crystal's structure and ground state.", "A non-collinear magnetic order, of which none was calculated, is likely to be lower."]}}